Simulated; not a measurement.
{"formula": "C17H17O5P", "space_group": "P2_1", "property": "point defect", "of": {"defect": "P vacancy"}, "method": {"name": "r²SCAN+rVV10 supercell at one k-point, searched from several starting structures in PBEsol, corrected for its size, and set against HSE06's band edges", "program": "VASP 6.6.1, with our DFT code for the band edges and the permittivity, and pydefect 0.10.1 for the correction"}, "notes": ["Charges from +3 to −1 were calculated, in a supercell of 160 atoms whose images lie 12.7 Å apart. There, at one mean-value k-point, away from Γ, VASP relaxed 15 defect structures with PBEsol, and then, with r²SCAN+rVV10, the best at each charge that the defect held. A relaxation stops, often at its first step in the second functional, once it is predicted to gain under 4 meV more in the first or 8 meV in the second, and that gain is counted. One that runs out of steps may have up to 50 meV left. The size correction (after Kumagai and Oba) uses a static permittivity of 3.1 to 4.1 by axis.", "Only the nearest neighbours are listed, so longer bonds may be left out.", "The remaining notes are on the crystal's structure and ground state.", "In a crystal of molecules, the gap in r²SCAN+rVV10 was typically 35 to 45% narrower than by G₀W₀ in our tests."], "caution": "Some of these results are doubtful; see the notes after them.", "values": {"stable_charges": null, "transition_levels": null, "formation_energy_with_fermi_level_at_valence_band_top_eV": null, "formation_energy_with_fermi_level_in_mid_gap_eV": null}, "structure": {"cell": {"a": 10.508, "b": 7.091, "c": 10.513, "beta": 104.83}, "sites": [["C", "2a", -0.0013, 0, 0.1122], ["C", "2a", 0.0893, 0.4295, 0.2957], ["C", "2a", 0.2426, 0.234, 0.8383], ["C", "2a", 0.2674, 0.0178, 0.4404], ["C", "2a", 0.2665, 0.0518, 0.5701], ["C", "2a", 0.2988, 0.7681, 0.0264], ["C", "2a", 0.3022, 0.2576, 0.9821], ["C", "2a", 0.322, 0.7712, 0.902], ["C", "2a", 0.3322, 0.1409, 0.375], ["C", "2a", 0.3343, 0.2075, 0.6367], ["C", "2a", 0.3419, 0.2371, 0.7754], ["C", "2a", 0.3977, 0.2979, 0.4401], ["C", "2a", 0.4007, 0.3296, 0.5709], ["C", "2a", 0.4026, 0.7598, 0.1407], ["C", "2a", 0.4471, 0.2674, 0.9987], ["C", "2a", 0.4514, 0.7712, 0.8886], ["C", "2a", 0.4701, 0.2602, 0.8736], ["H", "2a", 0.0604, 0.5194, 0.9882], ["H", "2a", 0.0443, 0.5762, 0.8186], ["H", "2a", 0.0723, 0.709, 0.5241], ["H", "2a", 0.0752, 0.2955, 0.3402], ["H", "2a", 0.0983, 0.0504, 0.1208], ["H", "2a", 0.1012, 0.5277, 0.6061], ["H", "2a", 0.1402, 0.5265, 0.3726], ["H", "2a", 0.1441, 0.4105, 0.2217], ["H", "2a", 0.1984, 0.7693, 0.0355], ["H", "2a", 0.2155, 0.8958, 0.3904], ["H", "2a", 0.2169, 0.9543, 0.6207], ["H", "2a", 0.2403, 0.7717, 0.8148], ["H", "2a", 0.3296, 0.1178, 0.2725], ["H", "2a", 0.3825, 0.7506, 0.2366], ["H", "2a", 0.4468, 0.3962, 0.3893], ["H", "2a", 0.4506, 0.4524, 0.6213], ["H", "2a", 0.4706, 0.7724, 0.792], ["P", "2a", 0.0723, 0.2145, 0.7632], ["O", "2a", -0.0053, 0.2998, 0.8603], ["O", "2a", 0.0335, 0.2998, 0.6299], ["O", "2a", 0.0416, -0.0014, 0.7686], ["O", "2a", 0.1329, 0.656, 0.6017], ["O", "2a", 0.2458, 0.2683, 0.0695]], "relaxed_in": "r²SCAN+rVV10", "starting_structure": "a measured one from the Crystallography Open Database"}, "ground_state": {"method": "r²SCAN+rVV10", "program": "our DFT code", "energy_above_hull_meV_per_atom": 202, "magnetic_order": "none"}, "notes_on_the_results": {"notes": ["The band edges are HSE06's, by our DFT code, 2.9 eV apart. Aligned by the mean electrostatic potential, HSE06's valence-band top lies 0.36 eV below r²SCAN+rVV10's, and its conduction-band bottom 0.38 eV above r²SCAN+rVV10's, whose gap is 2.12 eV with the supercell's settings. Unless it is said below, a deep level stays put while those edges move, so its depth changes by that edge's shift.", "The defect's levels aren't settled, since at a charge of +3, +2, +1 and −1 the whole cell rearranged. Started from the same rearrangement, the perfect supercell gains nothing that matters in PBEsol, so the rearrangement is the defect's own, and reaches too far for this cell.", "The study goes on without counting those runs of the defect, so none of the numbers below is settled. That leaves no calculated state at a charge of +3 and +2, though one there may be stable. It may lie far lower, so any formation energy below may be far too high, and any charge beyond those that were calculated is a guess. As the Fermi level rises through the gap, the defect's charge goes from 0 to −1. (0/−1) lies 2.56 eV above the valence-band top and 0.29 eV below the conduction-band bottom.", "At a charge of 0, with one unpaired electron and 44% of the atoms' spin on two C and one O, one O atom nearby moves 1.6 Å, into the empty site, and then has 1 C at 1.23 Å, while 3 other O atoms move 1.1 to 1.3 Å, and 4 atoms have between them formed 1 C–O bond of 1.23 Å and 1 O–O bond of 1.48 Å. At a charge of −1, one O atom nearby moves 1.4 Å, and then has 1 C at 1.27 Å, while 3 other O atoms move 1.3 to 1.4 Å, and 4 atoms have between them formed 1 C–O bond of 1.27 Å and 1 O–O bond of 1.48 Å.", "Formation energy, not settled: 4.51 eV with the Fermi level in mid-gap (4.51 eV at the valence-band top and 4.22 eV at the conduction-band bottom), with a chemical potential, counted from the element at 0 K, of −2.01 eV for P, in equilibrium with elemental C, solid CH₄ from the Materials Project, solid H₂O from the Materials Project and solid (H₃PO₄)₂·H₂O from the Materials Project. By these energies the crystal can't form from H₂ and O₂ at 1000 K and 1 bar (−0.71 eV for H and −1.10 eV for O), so, of the growths that its competing phases allow, the one that needs the least of those gases is taken, whether or not it is the best. These energies put the crystal 202 meV per atom above its competing phases of other formulas, so it is taken as level with them, which narrows the chemical potentials' range or fixes them.", "At a charge of −1 the defect can capture a hole from the valence-band top, which frees 2.56 eV. Its luminescence isn't settled, since its levels aren't, so these numbers are only for information. The atoms then move, by 2.3 amu^½ Å in mass-weighted distance, and give 0.34 eV to phonons, so the emission peaks at 2.22 eV. Of that relaxation, 0.11 eV is the correction for the cell's size, mostly for the ions' polarisation beyond it. The motion and its forces are only those within the cell. By the forces that set off that motion, the phonons' mean energy is 126 meV, and so the Huang–Rhys factor is 2.7. That makes the band 0.49 eV wide at half its height in the cold, and 0.49 eV at 300 K. The two states' parabolas cross 3.6 eV up, which is the classical barrier to capture without light. Any error in HSE06's gap passes into these energies.", "At a charge of +3, +2, +1 and −1 at least one starting structure didn't settle, or rearranged the whole cell, and is left out.", "These further numbers aren't settled. States at a charge of +3, +2, +1 and −1 aren't counted, since the whole cell rearranged. If they are counted, then by r²SCAN+rVV10's own states, at +3, +2, +1, 0 and −1, (+3/0) lies 0.79 eV above the valence-band top, (0/−1) lies 0.34 eV below the conduction-band bottom, the uncounted state at a charge of +2 misses being stable by 3.61 eV and the uncounted state at a charge of +1 misses being stable by 0.93 eV. A carrier in a wide orbital is counted from its band edge there, and moves with it from r²SCAN to HSE06. The energy of so spread a hole depends on the cell. At its one k-point, the perfect crystal's highest filled level lies 0.00 eV below the valence-band top.", "The remaining notes are on the crystal's structure and ground state.", "Its volume ends 8% smaller than in the measured structure from which it began. The calculation leaves out thermal and zero-point expansion."], "on_the_method": {"known_error": "This sort of defect wasn't checked systematically, but donors' levels deeper than 0.1 eV were 0.4 eV from measured ones on average, and anion vacancies' 0.6 eV; formation energies were 0.5 eV off for Schottky and Frenkel pairs, nearly all in halides, and a like calculation of neutral oxygen vacancies was 0.8 eV off."}}, "run_times": {"this_property": ["Our DFT code, r²SCAN single point, 2 runs (80 atoms): 11 s (18 k-points) and 44 s (54 k-points) on 16 vCPUs.", "Our DFT code, r²SCAN single point with band energies, 3 runs (80 atoms): from 24 s (24 k-points, bands at 4 k-points) to 85 s (18 k-points, bands at 31 k-points) on 16 vCPUs (Intel Xeon), summing to 2.9 min.", "Our DFT code, HSE06 single point with band energies (80 atoms, 18 k-points, bands at 3 k-points): 5.3 min on 32 vCPUs (Intel Xeon).", "Our DFT code, r²SCAN DFPT Γ-point phonons, permittivity and Born charges with their ground state (80 atoms, 24 k-points, further k-points of its own for the field's response): 15 min on 16 vCPUs (Intel Xeon).", "pydefect, finite-size charge corrections, 27 runs: 1 to 3 s each on 4 vCPUs (AMD EPYC), summing to 43 s.", "Its runs, timed or not, include those on the perfect crystal, and any on an element, but not those behind its hull of competing phases."]}}